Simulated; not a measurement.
{"formula": "VRhPtZn", "space_group": "P4mm", "property": "altermagnetism and spin splitting", "method": {"name": "r²SCAN", "program": "dft", "known_error": "Its classing of a given order agreed with a second analysis for all 137 antiferromagnets in our tests, so it is as sure as the calculated order and structure."}, "notes": ["The values leave out spin–orbit coupling.", "The remaining notes are on the crystal's structure and ground state.", "r²SCAN can give a metal moments that are too large, or that the real one lacks, and can choose the wrong order."], "structure": {"cell": {"a": 2.807, "c": 7.033}, "sites": [["V", "1a", 0, 0, 0], ["Rh", "1b", 0.5, 0.5, 0.2319], ["Pt", "1b", 0.5, 0.5, 0.7392], ["Zn", "1a", 0, 0, 0.4806]], "relaxed_in": "r²SCAN", "starting_structure": "a calculated one from the Alexandria database"}, "values": {"is_altermagnet": false, "largest_spin_moment_within_a_sphere_μB": 1.05}, "ground_state": {"method": "r²SCAN", "program": "dft", "energy_above_hull_meV_per_atom": 34, "magnetic_order": "antiferromagnetic"}, "notes_on_the_results": {"notes": ["In the calculated order, spins are parallel out to 6.28 Å, and opposed in all of the V–V pairs at 7.03 Å and in all at 7.57 Å. The real crystal's pattern can be another.", "It isn't an altermagnet, since a translation takes one spin's atoms to the other's, which makes the two spins' bands the same at every k-point. None of the orders that were searched is one."]}}